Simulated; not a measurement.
{"formula": "Ba6PN2F3", "space_group": "C2/m", "property": "dielectric response", "method": {"name": "r²SCAN perturbation theory for the field, and r²SCAN+rVV10 finite displacements for the vibrations, at 0 K", "program": "dft", "known_error": "In our tests against measurements, in r²SCAN, electronic permittivities of main-group and closed-shell compounds were typically 4% too high (65 crystals)."}, "notes": ["In our tests on crystals that have gaps under 1.5 eV and no Pb or Bi, the electronic permittivity was up to 40% off.", "The indices and the reflectance, at normal incidence, hold well below the gap and above the vibrations, and the polarisability is by Clausius and Mossotti's relation. A single permittivity is a mean over directions, and the single index and the reflectance follow from the mean electronic permittivity. The principal indices are listed lowest first, and the birefringence is their spread.", "Tensors have x along a and y in the plane of a and b, and a Born tensor is that of the atom at its site's listed position, with a row for each direction of the field. An element's sites are numbered in the structure's order.", "The listed frequencies are harmonic, at Γ and transverse, with each degenerate set given once, and a negative one is imaginary. Stability away from Γ wasn't calculated.", "The remaining notes are on the crystal's structure and ground state.", "The gap in r²SCAN+rVV10 is typically 20 to 30% too narrow, by our tests."], "caution": "Some of these results are doubtful; see the notes after them.", "values": {"static_permittivity": null, "electronic_permittivity": 5.33, "ionic_permittivity": null, "refractive_index": 2.31, "principal_refractive_indices": [2.151, 2.365, 2.405], "birefringence": 0.253, "reflectance_below_the_gap": 0.157, "electronic_polarisability_Å3_per_formula_unit": 41.4, "static_permittivity_tensor": null, "electronic_permittivity_tensor": [[5.78, 0, -0.06], [0, 5.59, 0], [-0.06, 0, 4.63]], "born_charges_e": [{"site": "Ba1", "mean": 2.63, "tensor": [[2.9, 0, -0.11], [0, 2.66, 0], [-0.02, 0, 2.34]]}, {"site": "Ba2", "mean": 2.59, "tensor": [[2.82, 0.06, 0.05], [0.14, 2.88, 0.09], [-0.04, -0.03, 2.08]]}, {"site": "P", "mean": -3.17, "tensor": [[-3.59, 0, -0.03], [0, -3.72, 0], [0.02, 0, -2.2]]}, {"site": "N", "mean": -3.44, "tensor": [[-4.22, 0, 0.07], [0, -3.93, 0], [0.08, 0, -2.18]]}, {"site": "F1", "mean": -1.86, "tensor": [[-1.76, 0, 0.03], [0, -1.68, 0], [0.22, 0, -2.14]]}, {"site": "F2", "mean": -1.85, "tensor": [[-1.64, 0, -0.06], [0, -1.78, 0], [-0.1, 0, -2.14]]}], "infrared_active_frequencies_cm-1": [-55, -9, 12, 58, 76, 104, 106, 123, 124, 162, 162, 186, 192, 199, 200, 256, 259, 339], "permittivity_that_each_adds": null, "other_optical_frequencies_cm-1": [40, 54, 55, 91, 98, 99, 105, 110, 114, 135, 141, 167, 171, 293, 310], "highest_polar_longitudinal_frequency_cm-1": 382}, "structure": {"cell": {"a": 7.175, "b": 12.469, "c": 7.025, "beta": 110.8}, "sites": [["Ba", "4i", 0.281, 0, 0.7531], ["Ba", "8j", 0.2325, 0.3162, 0.7658], ["P", "2a", 0, 0, 0], ["N", "4g", 0, 0.3313, 0], ["F", "2d", 0, 0.5, 0.5], ["F", "4h", 0, 0.1622, 0.5]], "relaxed_in": "r²SCAN+rVV10", "starting_structure": "a calculated one from the Alexandria database"}, "ground_state": {"method": "r²SCAN+rVV10", "program": "dft", "energy_above_hull_meV_per_atom": 61, "magnetic_order": "none"}, "notes_on_the_results": {"notes": ["The least direct gap is only 1.24 eV in r²SCAN+rVV10, whose gaps are usually too narrow, so the electronic permittivity and the figures that grow with it may be too large. In our tests r²SCAN's ε∞ was 7% above measurement in GaAs, but 29% in Cu₂O, whose band edge has d states.", "The static permittivity is too unsure to count as a result. A vibration at Γ is imaginary, at 55i cm⁻¹, so in r²SCAN+rVV10 the crystal would distort, unless zero-point motion or heat holds it. The ions' response holds only at a minimum. Moving the atoms along the vibration at 55i cm⁻¹ would lower the space group to Cm. From the electrons and the real vibrations alone, the static permittivity would be 21.6 along b, and from 12.4 to 1023 in the plane of a and c, with a mean of 352. That leaves out a polar vibration that came out imaginary or at zero, so a real crystal's value may be far higher for a field along that vibration's dipole.", "The lowest optical vibration's kinetic energy is 57% F and 32% Ba, and the highest one's 77% N, 11% P and 10% F.", "By site, the lowest vibration's kinetic energy is 57% F2 and 25% Ba2.", "The structure's symmetry forbids piezoelectricity."]}, "run_times": {"this_property": ["r²SCAN+rVV10 finite-difference Γ-point phonons with their ground state (12 atoms, 100 k-points): 3.1 min on 16 vCPUs (Intel Xeon).", "r²SCAN DFPT permittivity and Born charges with their ground state (12 atoms, 100 k-points, further k-points of its own for the field's response): 57 s on 16 vCPUs (Intel Xeon).", "Together these used 65 vCPU-minutes."]}}